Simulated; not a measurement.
{"formula": "EuCoO3", "space_group": "Pnma", "property": "Bader charges", "method": {"name": "r²SCAN+U (U = 2.3 eV on Co), with Bader's analysis of the density", "program": "our DFT code", "known_error": "In our tests on over 100 crystals, our DFT code's and VASP's mean charges of an element differed by 0.01 e in the median, and by about 0.3 e at most, in perchlorates, where our DFT code's match a calculation with all the electrons."}, "notes": ["A Bader charge is not an oxidation state: in a salt it's usually smaller, and in an alloy it also counts how the atoms share the space.", "Our own script averages the atoms' charges, and gives any maximum of the density on a bond between two like atoms of a non-metal or metalloid to those atoms.", "The remaining notes are on the crystal's structure and ground state.", "r²SCAN puts Eu's filled 4f levels too high, which narrows the gap of a compound of divalent Eu or closes it, and its volume can be 5% too small. It also binds trivalent Eu too weakly, by about 0.6 eV for each Eu atom beyond its usual error, in our test against measurement.", "Beside the open 4f shell of trivalent Ce, Eu or Yb, the gap in r²SCAN+U usually opens at the 4f levels, and was 4 to 8 times too narrow in our tests on five oxides.", "r²SCAN+U can choose the wrong magnetic order, or give one to a crystal that really has none."], "caution": "The crystal's structure or ground state is in some doubt; see the notes after the results.", "values": {"mean_charges_e": {"Eu": 2.08, "Co": 1.55, "O": -1.21}, "mean_basin_volumes_Å3": {"Eu": 14.1, "Co": 7.0, "O": 10.6}}, "structure": {"cell": {"a": 5.31, "b": 7.557, "c": 5.286}, "sites": [["Eu", "4c", 0.0386, 0.25, 0.4958], ["Co", "4a", 0, 0, 0], ["O", "4c", -0.012, 0.25, 0.93], ["O", "8d", 0.2012, 0.5354, 0.7007]], "relaxed_in": "r²SCAN+U (U = 2.3 eV on Co)", "starting_structure": "a calculated one from the Open Quantum Materials Database"}, "ground_state": {"method": "r²SCAN+U", "program": "our DFT code", "energy_above_hull_meV_per_atom": 5, "magnetic_order": "ferromagnetic"}, "notes_on_the_results": {"notes": ["The remaining notes are on the crystal's structure and ground state.", "Its Eu has a moment of about 6 μB, which marks it as trivalent, or nearly so. The real trivalent ion has no moment in its ground state, since its orbital moment, which is left out here, cancels its spin. r²SCAN+U also puts its one empty majority-spin 4f level at or just above the Fermi level, which closes any real gap or makes it far too narrow."]}, "run_times": {"this_property": ["Our DFT code, r²SCAN+U single point with Bader charges (20 atoms, 200 k-points, spin-polarised): 41 s on 16 vCPUs (Intel Xeon)."]}}